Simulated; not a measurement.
{"formula": "Ho5Ga3", "space_group": "P4/ncc", "property": "electric field gradients and quadrupole couplings", "method": {"name": "r²SCAN", "program": "our DFT code", "known_error": "In our tests on 74 crystals, 83 quadrupole couplings of various elements lay typically 10% from the measured ones, and within 25% four times in five, though small ones can be far off."}, "notes": ["The gradients are for atoms at rest. Vzz is the tensor's principal value of largest size. A coupling is the size of eQVzz/h, for the isotope's tabulated quadrupole moment Q (Stone, IAEA, INDC(NDS)-0833, 2021). A site's number counts its element's sites in the structure's order.", "In our tests on five metals of lanthanides with 4f in the core, each relaxed in both codes, our DFT code's and VASP's gradients at atoms other than the lanthanide and Pt differed by up to a quarter, and small ones and their asymmetries by more.", "Any hyperfine field from the 4f moments of Ho is left out.", "The remaining notes are on the crystal's structure and ground state.", "Ho is calculated as trivalent, with its 4f electrons held in the core, so their moment and levels are left out. Its PAW file is pslibrary's, regenerated with an added f projector that was set by agreement with VASP."], "structure": {"origin_choice": 2, "cell": {"a": 7.557, "c": 13.994}, "sites": [["Ho", "4c", 0.25, 0.25, 0.2323], ["Ho", "16g", 0.0706, 0.5906, 0.1031], ["Ga", "4c", 0.25, 0.25, 0.0056], ["Ga", "8f", 0.1278, 0.8722, 0.25]], "relaxed_in": "r²SCAN", "starting_structure": "a calculated one from the Materials Project"}, "values": {"sites": {"Ho1": {"Vzz_1e21_V_per_m2": null}, "Ho2": {"Vzz_1e21_V_per_m2": null}, "Ga1": {"Vzz_1e21_V_per_m2": 0.84, "asymmetry": 0.0, "Vzz_axis": "along c (towards a neighbouring Ho)", "isotope": "69Ga", "quadrupole_coupling_size_MHz": 3.47, "highest_NQR_line_MHz": 1.73}, "Ga2": {"Vzz_1e21_V_per_m2": 4.22, "asymmetry": 0.47, "Vzz_axis": "at right angles to c (towards a neighbouring Ga)", "isotope": "69Ga", "quadrupole_coupling_size_MHz": 17.4, "highest_NQR_line_MHz": 9.04}}}, "ground_state": {"method": "r²SCAN", "program": "our DFT code", "energy_above_hull_meV_per_atom": 10, "magnetic_order_without_4f_moments": "none"}, "notes_on_the_results": {"notes": ["In 10²¹ V/m², Vzz comes out as +17.5 (asymmetry 0.00) at Ho1 and +3.71 (asymmetry 0.61) at Ho2. That isn't given as a value, since the 4f electrons are frozen as a round shell, which leaves out their own gradient.", "By Löwdin's projections, Ga1's p orbital along the axis of Vzz holds 0.93 electrons, and the two across it 0.95 each on average; Ga2's p orbital along the axis of Vzz holds 0.77 electrons, and the two across it 0.94 each on average. These counts move charge from anions to cations, so they compare only between sites with like neighbours, and to about 0.03 electron. In our tests an imbalance of under 0.2 electron followed the gradient poorly."]}, "run_times": {"this_property": ["Our DFT code, r²SCAN single point with electric field gradients, 2 runs (32 atoms): 18 s (64 k-points) and 31 s (128 k-points) on 16 vCPUs (AMD EPYC).", "Our DFT code, r²SCAN single point (32 atoms, 128 k-points): 46 s on 16 vCPUs (AMD EPYC).", "Together these used 25 vCPU-minutes."]}}